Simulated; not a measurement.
{"formula": "VPt8", "space_group": "I4/mmm", "property": "Bader charges", "method": {"name": "r²SCAN, with Bader's analysis of the density", "program": "our DFT code", "known_error": "In our tests on over 100 crystals, our DFT code's and VASP's mean charges of an element differed by 0.01 e in the median, and by about 0.3 e at most, in perchlorates, where our DFT code's match a calculation with all the electrons."}, "notes": ["Sites are numbered by element in the order of the structure's list, and are given only where an element's atoms differ by 0.05 e or more.", "A Bader charge is not an oxidation state: in a salt it's usually smaller, and in an alloy it also counts how the atoms share the space.", "Our own script averages the atoms' charges, and gives any maximum of the density on a bond between two like atoms of a non-metal or metalloid to those atoms.", "Electrons between the atoms, as in an electride, count as an atom's unless the density has a maximum there.", "The values leave out spin–orbit coupling."], "structure": {"cell": {"a": 8.335, "c": 3.878}, "sites": [["V", "2a", 0, 0, 0], ["Pt", "8h", 0.3395, 0.3395, 0], ["Pt", "8i", 0.3281, 0, 0]], "relaxed_in": "r²SCAN", "starting_structure": "a calculated one from the Materials Project"}, "values": {"mean_charges_e": {"V": 1.5, "Pt": -0.19}, "charges_of_unlike_sites_e": {"Pt1": -0.22, "Pt2": -0.15}, "mean_basin_volumes_Å3": {"V": 8.7, "Pt": 15.7}}, "ground_state": {"method": "r²SCAN", "program": "our DFT code", "energy_above_hull_meV_per_atom": 0, "magnetic_order": "none"}, "run_times": {"this_property": ["Our DFT code, r²SCAN single point with Bader charges (9 atoms, 648 k-points): 37 s on 4 vCPUs (Intel Xeon)."]}}